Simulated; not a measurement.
{"formula": "Rb6US6", "space_group": "R-3", "property": "electric field gradients and quadrupole couplings", "method": {"name": "r²SCAN+rVV10", "program": "dft", "known_error": "In our tests on 74 crystals, 83 quadrupole couplings of various elements lay typically 10% from the measured ones, and within 25% four times in five, though small ones can be far off."}, "notes": ["The gradients are for atoms at rest. Vzz is the tensor's principal value of largest size. A coupling is the size of eQVzz/h, for the isotope's tabulated quadrupole moment Q (Stone, IAEA, INDC(NDS)-0833, 2021). The gradients are calculated with harder PAW data than usual, which can change the gradients at elements other than U by about a tenth.", "Spin–orbit coupling is left out, which can move the gradients at and beside U. In our tests it moved some heavy elements' by next to nothing, and Bi's in Bi₂Se₃ by over half.", "The remaining notes are on the crystal's structure and ground state.", "The gap in r²SCAN+rVV10 is typically 20 to 30% too narrow, by our tests.", "With spin–orbit coupling a gap in r²SCAN+rVV10 is usually too narrow, so it needn't be nearer the real one than the gap without."], "caution": "Some of these results are doubtful; see the notes after them.", "values": {"sites": {"Rb": {"Vzz_1e21_V_per_m2": 4.54, "asymmetry": 0.85, "isotope": "87Rb", "quadrupole_coupling_size_MHz": 14.7, "highest_NQR_line_MHz": 8.16}, "U": {"Vzz_1e21_V_per_m2": 5.78, "asymmetry": 0.0, "Vzz_axis": "along c"}, "S": {"Vzz_1e21_V_per_m2": 2.05, "asymmetry": 0.59, "isotope": "33S", "quadrupole_coupling_size_MHz": 3.44, "highest_NQR_line_MHz": 1.81}}}, "structure": {"cell": {"a": 13.049, "c": 7.916}, "sites": [["Rb", "18f", 0.055, 0.2696, 0.6181], ["U", "3a", 0, 0, 0], ["S", "18f", 0.031, 0.1774, 0.1853]], "relaxed_in": "r²SCAN+rVV10", "starting_structure": "a guess, made by putting other elements into another crystal's structure, and relaxing or resizing it with learned potentials"}, "ground_state": {"method": "r²SCAN+rVV10", "program": "dft", "energy_above_hull_meV_per_atom": 0, "magnetic_order": "none"}, "notes_on_the_results": {"notes": ["Where the asymmetry is near 1, Vzz's sign and axis say little.", "The remaining notes are on the crystal's structure and ground state.", "The crystal's relaxation moved far from the starting structure."]}, "run_times": {"this_property": ["r²SCAN+rVV10 single point with electric field gradients (13 atoms, 5×5×5 k-mesh, 800 eV cutoff): 54 s on 16 vCPUs (Intel Xeon)."]}}